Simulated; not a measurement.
{"material": "AlN with La on 16.7% of the cation sites, as a (0001) film at -3% biaxial strain", "wanted": "its permittivity, stiffness and piezoelectric constants", "series": ["AlN with 8 X on cation sites, in a cell of 48 formula units, as a film at -3% strain: the element X changes", "AlN with n La on cation sites, in a cell of 48 formula units, as a film at -3% strain: the number n changes", "AlN with 8 La on cation sites, in a cell of 48 formula units, as a film: the strain changes", "Wurtzites with 8 La on cation sites, in a cell of 48 formula units, as a film at -3% strain: the host changes"], "method": "Plane-wave PAW DFT in our DFT code, at 0 K, in a neutral periodic cell of 48 formula units, Al40La8N48, with a smooth cutoff centred at 570 eV (510 in HSE06). Structures were searched with the learned potential PET-MAD, and relaxed on the forces of r²SCAN+rVV10. The cations are in one fixed quasi-random arrangement. The film is a bulk cell with no surfaces, whose plane is held at this strain from the same composition's stress-free wurtzite phase (positive is tensile). Its height is free. Values in r²SCAN, PBEsol and LDA are each relaxed again in that functional, on its own lattice. Gaps are between the last filled and the first empty level on four k-points that include Γ, after a search for lower electronic states, and HSE06's are on the r²SCAN+rVV10 structures. Optical permittivities and Born charges are by perturbation theory, on k-points that our DFT code refines. The ions' harmonic response, the stiffness and the Berry phases are by finite differences on the k-point (¼, ¼, ¼).", "definitions": "Permittivities are relative and at fixed strain, stiffnesses are at fixed field, and piezoelectric constants are the proper ones. All are those of one domain, with no part from moving walls, hopping defects or a change of phase. Axis 3 is c, from a cation to the anion that it bonds along c, and the tensors are averaged about it. d33f = e33/C33 and e31f = e31 − e33·C13/C33 are a clamped film's, kt² = e33²/(e33² + ε₀·ε33·C33), and the sound speed is the longitudinal one at open circuit. Stiffnesses are the slopes of the stress in the strained state, and C13 is that of σ3. The effective polar frequency is that at which one vibration with all the Born charges' strength would give the ions' part of the permittivity. The shifts are means along axis 3, for a field or a strain along it, and linearity is tested only there. Coordinations are Hoppe's effective ones.", "known_errors": ["Mean errors of r²SCAN+rVV10 against measurements at room temperature, with marks that were set beforehand: undoped wurtzites' stiffness, 5% on 15 values (mark 10%); undoped wurtzites' piezoelectric constants, 17% on 6 values (mark 20%); undoped wurtzites' static permittivity, 8% on 5 values (mark 15%); AlScN's stiffness, 5% on 14 values (mark 10%) and 8% on 6 changes with doping (mark 50%); AlScN's piezoelectric constants e, 10% on 11 values (mark 20%) and 22% on 2 changes with doping (mark 50%); AlScN's piezoelectric constants d, 13% on 7 values (mark 30%); d33 in wurtzite alloys other than AlScN, 57% on 4 values (mark 30%), which misses; their gain in d33, 37% on 6 changes with doping (mark 50%); AlN alloys' coupling, 36% on 7 values (mark 30%) and 65% on 2 changes with doping (mark 50%), which misses; AlN alloys' sound speed, 6% on 5 values (mark 7%) and 20% on 3 changes with doping (mark 50%); AlN alloys' static permittivity, 19% on 8 values (mark 20%); wurtzites' optical permittivity, 12% on 11 values (mark 10%) and 37% on 5 changes with doping (mark 50%), which misses.", "For AlN and its alloys alone, the sizes were off by these amounts: static permittivity −35 to +15% (9 values); constants e −13 to +24% (14 values); constants d −22 to +28% (9 values); coupling −4 to +94% (7 values); stiffness −16 to +14% (19 values); optical permittivity −6 to −3% (3 values).", "Most alloys' measured values are films' or resonators', and laboratories differ by up to about half, so that error may not all be the method's. Strained films, GaN's piezoelectric constants and hosts other than AlN, GaN and ZnO weren't checked against measurements.", "Against denser k-meshes, in three alloys, the semilocal permittivities, stiffnesses and e33 moved by 0.2% at most, and the shears' e by under 2%.", "In 8 polar cells VASP, along our DFT code's patterns of shifts, differed on average by 12.6% in the ions' part of ε33, 1.2% in e33 and 0.3% in C33.", "In 12 nitride alloys, the standard deviation between two or three quasi-random arrangements was 0 to 8% in e33, 1 to 12% in d33f and 0 to 5% in ε33."], "phases": {"wurtzite": {"static_permittivity_33": {"r²SCAN+rVV10": 13.02, "r²SCAN": 13.09, "PBEsol": 13.91, "LDA": 13.67}, "static_permittivity_11": {"r²SCAN+rVV10": 10.9, "r²SCAN": 10.88, "PBEsol": 11.72, "LDA": 11.58}, "optical_permittivity_33": {"r²SCAN+rVV10": 5.34, "r²SCAN": 5.31, "PBEsol": 5.88, "LDA": 5.8}, "optical_permittivity_11": {"r²SCAN+rVV10": 5.13, "r²SCAN": 5.1, "PBEsol": 5.66, "LDA": 5.59}, "e33_C_per_m2": {"r²SCAN+rVV10": 0.76, "r²SCAN": 0.69, "PBEsol": 0.9, "LDA": 0.97}, "e31_C_per_m2": {"r²SCAN+rVV10": -0.75, "r²SCAN": -0.74, "PBEsol": -0.77, "LDA": -0.79}, "e15_C_per_m2": {"r²SCAN+rVV10": -0.78, "r²SCAN": -0.75, "PBEsol": -0.82, "LDA": -0.87}, "d33f_pm_per_V": {"r²SCAN+rVV10": 2.15, "r²SCAN": 1.98, "PBEsol": 2.74, "LDA": 2.8}, "e31f_C_per_m2": {"r²SCAN+rVV10": -1.0, "r²SCAN": -0.96, "PBEsol": -1.08, "LDA": -1.12}, "thickness_coupling_kt2_percent": {"r²SCAN+rVV10": 1.4, "r²SCAN": 1.2, "PBEsol": 2.0, "LDA": 2.2}, "C33_GPa": {"r²SCAN+rVV10": 354, "r²SCAN": 350, "PBEsol": 330, "LDA": 347}, "C11_GPa": {"r²SCAN+rVV10": 316, "r²SCAN": 316, "PBEsol": 290, "LDA": 301}, "C12_GPa": {"r²SCAN+rVV10": 168, "r²SCAN": 165, "PBEsol": 160, "LDA": 169}, "C13_GPa": {"r²SCAN+rVV10": 113, "r²SCAN": 111, "PBEsol": 112, "LDA": 118}, "C44_GPa": {"r²SCAN+rVV10": 70, "r²SCAN": 71, "PBEsol": 63, "LDA": 64}, "sound_speed_along_c_km_per_s": {"r²SCAN+rVV10": 9.07, "r²SCAN": 9.04, "PBEsol": 8.8, "LDA": 8.93}, "gap_eV": {"r²SCAN+rVV10": 2.81, "r²SCAN": 2.83, "PBEsol": 2.24, "LDA": 2.33, "HSE06": 3.62}, "lattice_constants_A": {"r²SCAN+rVV10": [3.148, 5.297], "r²SCAN": [3.153, 5.304], "PBEsol": [3.153, 5.299], "LDA": [3.128, 5.259]}, "what_explains_them_in_r²SCAN+rVV10": {"c_over_a": 1.683, "mean_u": 0.3737, "least_and_most_buckling_of_a_column_A": [0.15, 0.87], "volume_per_cation_site_A3": 22.73, "density_g_per_cm3": 4.357, "by_element": {"Al": {"coordination": 3.9, "bond_A": 1.89, "bader_charge_e": 2.49, "born_charge_11_33_e": [2.59, 2.72], "shift_against_N_pm_per_MV_per_cm": 0.28, "shift_against_N_pm_per_percent_of_strain": 0.41}, "La": {"coordination": 4.0, "bond_A": 2.312, "bader_charge_e": 1.79, "born_charge_11_33_e": [3.84, 4.07], "shift_against_N_pm_per_MV_per_cm": 0.47, "shift_against_N_pm_per_percent_of_strain": 2.09}, "N": {"coordination": 3.5, "bond_A": 1.898, "bader_charge_e": -2.37, "born_charge_11_33_e": [-2.8, -2.95]}}, "mean_stress_in_the_plane_GPa": -11.5, "effective_polar_frequency_11_33_per_cm": [546, 498], "ions'_part_of_the_permittivity_33": {"linear": 7.68, "between fields of ±1 MV/cm": 7.67}, "with_the_ions_clamped": {"e33_C_per_m2": -0.77, "C33_GPa": 441}, "ions'_part_of_e33_C_per_m2": {"linear": 1.53, "between strains of ±0.5%": 1.52}}}}, "changes": {"from": "AlN with La on 16.7% of the cation sites, as a (0001) film at 0% biaxial strain", "the wurtzite phase's static permittivity along c": {"r²SCAN+rVV10": -0.08, "r²SCAN": -0.11, "PBEsol": -0.1, "LDA": -0.02, "methods_agree_on_the_sign": "too close to tell"}, "the wurtzite phase's e33, in C/m²": {"r²SCAN+rVV10": -0.41, "r²SCAN": -0.42, "PBEsol": -0.42, "LDA": -0.41, "methods_agree_on_the_sign": "yes"}, "the wurtzite phase's d33 with its plane clamped, in pm/V": {"r²SCAN+rVV10": -1.63, "r²SCAN": -1.64, "PBEsol": -1.91, "LDA": -1.81, "methods_agree_on_the_sign": "yes"}, "the wurtzite phase's thickness coupling kt², in %": {"r²SCAN+rVV10": -2.3, "r²SCAN": -2.1, "PBEsol": -2.7, "LDA": -2.8, "methods_agree_on_the_sign": "yes"}, "the wurtzite phase's C33, in GPa": {"r²SCAN+rVV10": 44, "r²SCAN": 43, "PBEsol": 46, "LDA": 48, "methods_agree_on_the_sign": "yes"}}, "r²SCAN+rVV10_structure_of_the_wurtzite_phase": {"cell_A": [[9.444, 0.0, 0.0], [0.0, 10.905, 0.0], [0.0, 0.0, 10.594]], "fractional_positions": {"Al": "0.0038 0.9992 0.9941; 0.1603 0.2467 0.9944; 0.9943 0.1612 0.2378; 0.1599 0.4073 0.2395; 0.9898 0.9992 0.4958; 0.1490 0.2531 0.4878; 0.9943 0.1660 0.7465; 0.1603 0.4062 0.7532; 0.0090 0.5034 0.9909; 0.1604 0.7526 0.0070; 0.0071 0.6770 0.2410; 0.1584 0.9290 0.2410; 0.9956 0.5013 0.5117; 0.1443 0.7610 0.4999; 0.9919 0.6695 0.7492; 0.1469 0.9224 0.7562; 0.3276 0.9974 0.9929; 0.4983 0.2494 0.0079; 0.3270 0.1784 0.2402; 0.5121 0.3986 0.2372; 0.5094 0.2452 0.4849; 0.3243 0.1563 0.7513; 0.3274 0.4883 0.0206; 0.4982 0.7506 0.9952; 0.5019 0.9332 0.2550; 0.5107 0.7553 0.5214; 0.5023 0.9209 0.7529; 0.8295 0.2541 0.9848; 0.6732 0.1599 0.2584; 0.6759 0.9928 0.4931; 0.8326 0.2452 0.5128; 0.6649 0.1565 0.7366; 0.8426 0.4195 0.7477; 0.6683 0.5041 0.0012; 0.8485 0.7499 0.9877; 0.8509 0.9202 0.2577; 0.6783 0.4980 0.5198; 0.8348 0.7458 0.5141; 0.6763 0.6737 0.7528; 0.8396 0.9150 0.7405", "La": "0.3295 0.0061 0.5011; 0.5109 0.3901 0.7652; 0.3378 0.6747 0.2480; 0.3345 0.4889 0.4783; 0.3174 0.6776 0.7570; 0.6719 0.9991 0.0109; 0.8446 0.4117 0.2658; 0.6735 0.6886 0.2609", "N": "0.9980 0.0050 0.1761; 0.1532 0.2461 0.1755; 0.9894 0.1623 0.4291; 0.1174 0.4067 0.4140; 0.9952 0.0083 0.6782; 0.1601 0.2433 0.6806; 0.9965 0.1644 0.9288; 0.1675 0.4100 0.9360; 0.0331 0.5216 0.1672; 0.1505 0.7731 0.1796; 0.9915 0.6608 0.4312; 0.1328 0.9123 0.4158; 0.0083 0.5032 0.6938; 0.1224 0.7733 0.6746; 0.0097 0.6650 0.9278; 0.1640 0.9146 0.9390; 0.3308 0.0099 0.1929; 0.5091 0.2315 0.1853; 0.3271 0.2108 0.4154; 0.5514 0.4026 0.4199; 0.3218 0.9899 0.7181; 0.4887 0.2026 0.6573; 0.3322 0.1684 0.9378; 0.4967 0.4169 0.9772; 0.3357 0.4615 0.2005; 0.5054 0.7959 0.1591; 0.3279 0.7037 0.4861; 0.5251 0.9007 0.4287; 0.3156 0.4802 0.6899; 0.5262 0.7645 0.6937; 0.3289 0.6574 0.9898; 0.4757 0.9051 0.9242; 0.6794 0.9968 0.2289; 0.8260 0.2228 0.1639; 0.6757 0.1608 0.4399; 0.8371 0.4114 0.4859; 0.6720 0.9945 0.6847; 0.8291 0.2489 0.6927; 0.6552 0.1957 0.9118; 0.8380 0.4221 0.9372; 0.6524 0.4990 0.1735; 0.8640 0.7704 0.1656; 0.6671 0.6608 0.4775; 0.8362 0.9051 0.4416; 0.6886 0.5129 0.6965; 0.8351 0.7514 0.6908; 0.6707 0.6707 0.9391; 0.8620 0.9064 0.9159"}}, "run_times": ["one phase's search with PET-MAD, and its r²SCAN+rVV10 relaxations in our DFT code (96 atoms): 182 s on 4 vCPUs (AMD EPYC).", "one phase's search with PET-MAD, and its r²SCAN+rVV10 relaxations in our DFT code (96 atoms): 133 s on 8 vCPUs (AMD EPYC).", "one phase's r²SCAN+rVV10 relaxations in our DFT code as a clamped film, with starts and steps from PET-MAD (96 atoms): 108 s on 8 vCPUs (AMD EPYC).", "r²SCAN+rVV10 relaxations and responses to fields and strains, for 1 phase, in our DFT code (96 atoms): 735 s on 16 vCPUs (AMD EPYC).", "the phases relaxed again in r²SCAN, in our DFT code, with steps from PET-MAD (96 atoms): 49 s on 8 vCPUs (AMD EPYC).", "r²SCAN relaxations and responses to fields and strains, for 1 phase, in our DFT code (96 atoms): 377 s on 16 vCPUs (AMD EPYC).", "the phases relaxed again in PBEsol, in our DFT code, with steps from PET-MAD (96 atoms): 220 s on 8 vCPUs (Intel Xeon).", "PBEsol relaxations and responses to fields and strains, for 1 phase, in our DFT code (96 atoms): 898 s on 16 vCPUs (Intel Xeon).", "the phases relaxed again in LDA, in our DFT code, with steps from PET-MAD (96 atoms): 61 s on 8 vCPUs (AMD EPYC).", "LDA relaxations and responses to fields and strains, for 1 phase, in our DFT code (96 atoms): 623 s on 16 vCPUs (Intel Xeon).", "HSE06 single points in our DFT code, with a search for lower electronic states (96 atoms): 253 s on 16 vCPUs (AMD EPYC 9755)."]}